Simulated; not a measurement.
{"formula": "Lu3BC3", "space_group": "Cmcm", "property": "electron–phonon coupling and superconductivity", "method": {"name": "Harmonic phonons and their coupling to the electrons by linear response in r²SCAN, without spin–orbit coupling, and then the isotropic Eliashberg equations, with an assumed μ* of 0.13, the conventional value (arXiv:cond-mat/9604124), which we take at the phonons' root mean square energy", "program": "dft", "known_error": "In our tests on 39 superconductors it gave 0.3 to 5.5 times the measured transition temperature, and typically 1.3 times, on 20 its λ was typically 1.5 times the value inferred from experiment, and a few metals that hardly superconduct, or don't, got transitions of up to 12 K."}, "notes": ["The mesh of phonons stands for a supercell 14 Å wide. The electrons' smearing of 0.4 eV, with which the phonons were calculated, can hide a weak charge-density wave. For the sums over the Fermi surface, the phonons and their coupling were interpolated onto a much denser mesh.", "A transition temperature of zero means that none was found down to 0.1 K."], "caution": "Some of these results are doubtful; see the notes after them.", "values": {"electron_phonon_coupling_lambda": 0.2, "lambda_by_the_element_that_moves": {"Lu": 0.06, "B": 0.02, "C": 0.12}, "three_lowest_branches_share_of_lambda_percent": 8, "most_strongly_coupled_share_of_the_zone_that_gives_half_of_lambda_percent": 14, "superconducting_temperature_K": 0.0, "superconducting_temperature_at_other_mu_star_K": {"0.10": 0, "0.16": 0}, "superconducting_temperature_anisotropic_K": 0.0, "sommerfeld_coefficient_with_phonon_enhancement_mJ_per_K2_per_mol_of_formula_units": 2.1, "states_of_both_spins_at_fermi_level_per_eV_per_atom": 0.11, "plasma_energy_eV": 2.1, "root_mean_square_fermi_speed_1e6_m_per_s": 0.46, "coupling_weighted_logarithmic_mean_phonon_energy_meV": 32, "coupling_weighted_root_mean_square_phonon_energy_meV": 46, "lambda_times_mean_square_phonon_energy_meV2": 430, "phonon_energy_below_which_half_of_lambda_lies_meV": 40, "highest_phonon_energy_meV": 180}, "structure": {"cell": {"a": 4.957, "b": 4.982, "c": 15.668}, "sites": [["Lu", "4c", 0, 0.0791, 0.25], ["Lu", "8f", 0, 0.4257, 0.6046], ["B", "4a", 0, 0, 0], ["C", "4c", 0, 0.5852, 0.25], ["C", "8f", 0, 0.0838, 0.0888]], "relaxed_in": "r²SCAN", "starting_structure": "a calculated one from the Materials Project"}, "ground_state": {"method": "r²SCAN", "program": "dft", "energy_above_hull_meV_per_atom": 0, "magnetic_order": "none"}, "notes_on_the_results": {"notes": ["With an eighth of the points on the mesh for the Fermi surface, λ comes out 2% lower. The full mesh's density of states is within 3% of the converged one. The phonons' own mesh wasn't refined. The phonons were calculated directly at none of the wavevectors that would double the primitive cell, so an instability there could be missed."]}, "run_times": {"this_property": ["r²SCAN single point (14 atoms, 50 k-points): 42 s on 4 vCPUs (Intel Xeon).", "r²SCAN single point (14 atoms, 484 k-points): 13 s on 16 vCPUs (Intel Xeon).", "r²SCAN relaxation (14 atoms, 256 k-points, 3 steps): 11 s on 16 vCPUs (Intel Xeon).", "r²SCAN DFPT electron–phonon coupling with its ground state, Boltzmann resistivity and Eliashberg equations (14 atoms, 120 k-points, 15-point q-mesh, 3,240-point fine k- and q-mesh): 5.9 h on 60 vCPUs (Intel Xeon).", "Together these used 352 vCPU-hours."]}}